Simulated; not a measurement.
{"formula": "InN", "space_group": "P6_3mc", "property": "a dopant's or impurity's charge states, levels and formation energy", "of": {"defect": "Ge on In's site"}, "series": ["Guests on In's site in InN (P6_3mc)", "Ge on In's site in different crystals"], "results": {"r²SCAN": {"method": {"name": "r²SCAN supercell at one k-point, searched from several starting structures in PBEsol, corrected for its size, and set against HSE06's band edges, with the energies of the states that are stable or nearly so from a larger supercell of 140 atoms at four k-points", "program": "VASP 6.6.1 for the supercells and the alignment of the band edges, and our DFT code for the host's permittivities, gap in HSE06 and competing phases, with our own scripts for the search, the relaxations and the size correction", "known_error": "As it's run here, 16 levels of single donors were 0.12 eV from measured ones on average, or 39% of their mean depth. It gave no value for 4 more, which may be the harder ones. For impurities of all sorts it missed our pass mark in Ge, since it lacked over a fifth of the levels and it often mistook the change from one guest to another: 29 levels were 24% of the gap off on average, and mostly too high. The tests of the method as it's run here weren't blind: the calculation, and our rules for which values count, were refined after results on those cases had been seen, though nothing was fitted to them. With earlier builds and no larger supercell, a blind test missed our pass mark on 20 donors, whose depths were 0.15 eV from measured ones on average (75% of the mean depth). Formation energies were checked only for 8 interstitial 3d metals in Si, and were 0.43 eV (16%) from measured ones on average, and mostly too low.", "formation_energies": "They are VASP's, all raised by 0.01 eV, which is our DFT code's difference from it on single points at a charge of +1, each with its own elements. That is because VASP's PAW files here are lighter."}, "values": {"host_band_gap_in_HSE06_eV": 0.68, "stable_charges": [1, 0], "further_charges_may_be_stable": true, "transition_levels": [{"charges": "+1/0", "rests_on": "a hydrogen-like model with r²SCAN's band mass", "above_valence_band_eV": 0.67, "below_conduction_band_eV": 0.01, "kind": "shallow donor"}], "formation_energy_with_fermi_level_at_valence_band_top_eV": {"+1": -1.7, "0": -1.03}, "formation_energy_with_fermi_level_in_mid_gap_eV": -1.36, "growth_for_these_energies": {"chemical_potentials_from_elements_at_0_K_eV": {"Ge": -0.1, "In": 0.0}, "in_equilibrium_with": ["elemental In", "solid Ge₃N₄ from the Materials Project"]}}, "bader_charges": {"method": "Bader's partition of r²SCAN's density in our DFT code, on VASP's structures and spins, in units of e. They are usually much smaller than formal charges.", "by_the_cell's_charge": {"+1": {"guest": 2.0, "atom_that_it_replaces": 1.55, "nearest_neighbours": [{"element": "N", "count": 4, "mean_charge": -1.56, "in_the_perfect_crystal": -1.55}]}}}, "second_code": {"method": "Our DFT code repeated the stable states in r²SCAN as single points on VASP's structures and spins, with its own PAW files and its own energies of the elements. It then searched each for a lower electronic state, with the spin free and the atoms held. The structures, the band edges, any change in a larger supercell and any hydrogen-like estimate are taken from the first calculation, so those aren't checked.", "formation_energy_from_the_elements_in_mid_gap": {"VASP_eV": -1.48, "dft_eV": -1.47, "difference_as_percent": 0.7}, "search_by_charge": {"+1": "It found no state more than 0.05 eV lower."}}}, "HSE06": {"method": {"name": "HSE06 supercell at one k-point, with the atoms relaxed from where r²SCAN left them after a search in PBEsol, and corrected for its size, with r²SCAN's changes of energy in a larger supercell of 140 atoms at four k-points", "program": "Our DFT code, after the semilocal runs in VASP 6.6.1, with our own scripts for the search, the relaxations and the size correction", "known_error": "As it's run here, 19 levels of single donors were 0.10 eV from measured ones on average, or 32% of their mean depth. It gave no value for 1 more, which may be the harder ones. For impurities of all sorts it missed our pass mark in Ge, since it lacked over a fifth of the levels and it often mistook the change from one guest to another: 30 levels were 24% of the gap off on average, and mostly too high. The tests of the method as it's run here weren't blind: the calculation, and our rules for which values count, were refined after results on those cases had been seen, though nothing was fitted to them. With an earlier build of VASP, no larger supercell and the atoms held, a blind test missed our pass mark on 20 donors, whose depths were 0.13 eV from measured ones on average (59% of the mean depth)."}, "values": {"host_band_gap_eV": 0.68, "stable_charges": [1, 0], "further_charges_may_be_stable": true, "transition_levels": [{"charges": "+1/0", "rests_on": "a hydrogen-like model with r²SCAN's band mass", "above_valence_band_eV": 0.68, "below_conduction_band_eV": 0.0, "kind": "shallow donor"}]}}, "DD-RSH-CAM": {"method": {"name": "DD-RSH-CAM supercell at one k-point, with the atoms relaxed from where r²SCAN left them after a search in PBEsol, and corrected for its size, with r²SCAN's changes of energy in a larger supercell of 140 atoms at four k-points", "program": "Our DFT code, after the semilocal runs in VASP 6.6.1, with our own scripts for the search, the relaxations and the size correction", "known_error": "As it's run here, 20 levels of single donors were 0.15 eV from measured ones on average, or 50% of their mean depth, and mostly too deep. For impurities of all sorts it missed our pass mark in Ge, since it lacked over a fifth of the levels and it often mistook the change from one guest to another: 30 levels were 23% of the gap off on average, and mostly too high. The tests of the method as it's run here weren't blind: the calculation, and our rules for which values count, were refined after results on those cases had been seen, though nothing was fitted to them. With an earlier build of VASP, no larger supercell and the atoms held, a blind test missed our pass mark on 17 donors, whose depths were 0.19 eV from measured ones on average (79% of the mean depth)."}, "values": {"host_band_gap_eV": 0.68, "stable_charges": [1, 0], "further_charges_may_be_stable": true, "transition_levels": [{"charges": "+1/0", "rests_on": "a hydrogen-like model with r²SCAN's band mass", "above_valence_band_eV": 0.68, "below_conduction_band_eV": 0.0, "kind": "shallow donor"}]}}}, "agreement": "The functionals r²SCAN, HSE06 and DD-RSH-CAM agree that this defect can turn positive (a donor level), and that it is stable at a charge of +1 and 0. A level counts here however deep it is, and needn't dope the crystal. Further charges may be stable in each. The one level that can be compared is (+1/0): r²SCAN, HSE06 and DD-RSH-CAM make it shallow by the same hydrogen-like model, and differ by 1% of the gap. These results aren't independent: the hybrids start from r²SCAN's structures and spins, or from each other's, and try no other charge, and r²SCAN takes HSE06's band edges.", "formation_energy_from_the_elements_in_mid_gap": {"about": "The guest comes from its element at 0 K, and any atom that it replaces returns to its own, so no compound limits their chemical potentials. The Fermi level is in the middle of HSE06's gap, and each method has its own lowest charge there. The elements have r²SCAN's structures and magnetic orders in each method, but for weak moments and moves worth under 0.05 eV, and any change that r²SCAN found in a larger supercell is added in each. Unless it's noted otherwise, the r²SCAN and rev-vdW-DF2 values are VASP's, shifted by our DFT code's difference from it on single points in r²SCAN. The HSE06 value comes from the same code and supercells as its levels, with no dispersion forces. The rev-vdW-DF2 value comes from single points in VASP on r²SCAN's structures and spins, at each charge within 0.5 eV of the lowest in r²SCAN. HSE06's and rev-vdW-DF2's formation energies haven't been checked against measurements.", "r²SCAN": {"program": "VASP, shifted towards our DFT code", "charge": 1, "energy_eV": -1.47}, "HSE06": {"program": "our DFT code", "charge": 1, "energy_eV": -1.59, "by_charge_with_fermi_level_at_valence_band_top_eV": {"+1": -1.93}}, "rev-vdW-DF2": {"program": "VASP, shifted towards our DFT code", "charge": 1, "energy_eV": -1.65}, "agreement": {"on_the_sign": "they agree", "spread_eV": 0.18, "spread_as_percent_of_the_mean_size": 11}}, "explaining_quantities": {"about": "These are for the first supercell, and the charges that came out stable, except those whose energy is only an estimate. Each functional relaxes from the last one's structure, and stops once it's predicted to gain under 8 meV more (16 in r²SCAN, after its first step), so distances may be a few hundredths of an Å off its own minimum, or still the last one's. One k-point can split bonds that should be equal, by as much as 6% for a soft centre in a narrow gap, and so a splitting of that size doesn't show a real distortion. A guest's move off its site may be false too. Orbitals are Kohn–Sham ones at the supercell's one k-point, which misses the band edges, and count from that functional's own valence-band top with no correction for the cell's charge, so they aren't transition levels. The nearest atoms needn't all be bonded.", "host_band_edges_on_r²SCAN's_structure_with_the_mean_potentials_aligned": {"r²SCAN": {"valence_band_top_eV": 0.0, "conduction_band_bottom_eV": 0.08}, "HSE06": {"valence_band_top_eV": -0.49, "conduction_band_bottom_eV": 0.19}}, "host_static_permittivity_in_HSE06_principal_values": [12.0, 12.0, 13.5], "r²SCAN": {"moments_and_shares": "within VASP's atomic spheres", "nearest_atoms_of_the_replaced_atom_Å": {"N": [2.16, 2.16, 2.16, 2.17]}, "by_charge": {"+1": {"nearest_atoms_Å": {"N": [1.92, 1.93, 1.93, 1.93]}, "guest_off_its_site_Å": 0.01, "largest_move_of_a_host_atom_Å": 0.24, "the_cell's_moment_μB": 0, "highest_filled_orbital": {"eV": -0.17, "percent_on_the_guest": 0}, "lowest_empty_orbital": {"eV": 1.28, "percent_on_the_guest": 1}}}}, "HSE06": {"moments_and_shares": "Hirshfeld's and Voronoi's, in our DFT code", "nearest_atoms_of_the_replaced_atom_Å": {"N": [2.16, 2.16, 2.16, 2.17]}, "by_charge": {"+1": {"no_atom_moved_in_this_functional": true, "nearest_atoms_Å": {"N": [1.92, 1.93, 1.93, 1.93]}, "guest_off_its_site_Å": 0.01, "largest_move_of_a_host_atom_Å": 0.24, "the_cell's_moment_μB": 0, "highest_filled_orbital": {"eV": -0.22, "percent_on_the_guest": 0}, "lowest_empty_orbital": {"eV": 1.9, "percent_on_the_guest": 1}}}}, "DD-RSH-CAM": {"moments_and_shares": "Hirshfeld's and Voronoi's, in our DFT code", "nearest_atoms_of_the_replaced_atom_Å": {"N": [2.16, 2.16, 2.16, 2.17]}, "by_charge": {"+1": {"no_atom_moved_in_this_functional": true, "nearest_atoms_Å": {"N": [1.92, 1.93, 1.93, 1.93]}, "guest_off_its_site_Å": 0.01, "largest_move_of_a_host_atom_Å": 0.24, "the_cell's_moment_μB": 0, "highest_filled_orbital": {"eV": -0.24, "percent_on_the_guest": 0}, "lowest_empty_orbital": {"eV": 2.07, "percent_on_the_guest": 1}}}}}, "structure": {"host": {"relaxed_in": "r²SCAN", "relaxed_by": "our DFT code", "cell": {"a": 3.547, "c": 5.722}, "sites": [["In", "2b", "1/3", "2/3", 0], ["N", "2b", "1/3", "2/3", 0.3794]], "starting_structure": "a measured one from the Crystallography Open Database"}, "defect_in_r²SCAN": {"supercell_vectors_Å": [[10.642, 0.0, 0.0], [5.321, 9.217, 0.0], [0.0, 0.0, 11.444]], "the_16_nearest_atoms_from_the_guest_by_charge_Å": {"+1": [["N", 0.0, 0.0, 1.92], ["N", 0.0, 1.82, -0.62], ["N", 1.58, -0.91, -0.62], ["N", -1.58, -0.91, -0.62], ["In", 1.76, -1.03, 2.8], ["In", -0.01, 2.04, 2.8], ["In", -1.77, -1.03, 2.8], ["In", -0.01, 2.01, -2.85], ["In", 1.74, -1.01, -2.85], ["In", -1.75, -1.01, -2.85], ["In", -3.53, 0.02, -0.01], ["In", -1.74, -3.07, -0.01], ["In", -1.78, 3.05, -0.01], ["In", 1.75, -3.06, -0.01], ["In", 3.53, 0.02, -0.01], ["In", 1.79, 3.05, -0.01]]}}}, "notes": {"on all the methods": ["Charges from +1 to −1 were calculated, in a supercell of 72 atoms whose images lie 10.6 Å apart. There, at one mean-value k-point, away from Γ, VASP relaxed 14 defect structures with PBEsol, and then, with r²SCAN, the best at each charge that the defect held. A relaxation stops, often at its first step in the second functional, once it is predicted to gain under 4 meV more in the first or 8 meV in the second (16 after its first step), and that gain is counted. One that runs out of steps may have up to 50 meV left. The size correction (after Kumagai and Oba) uses a static permittivity of 12.0 to 13.5 by axis, from our DFT code's perturbation theory with HSE06. That permittivity may not be converged. Of the structures in PBEsol, 4 began from random distortions, at a charge of +1. Where PBEsol left other forms near the best there, the lowest few were relaxed in r²SCAN too. That stage found no clearly lower state that is counted.", "At a charge of +1, it has 4 N at 1.93 Å, where In had 4 N at 2.16 Å.", "At a charge of −1 the extra electrons spread widely from each of the search's usual starting structures that settled in PBEsol, whose conduction band lies too low. So four distorted starting structures were relaxed again at a k-point where that band lies 1.12 eV higher. None gave a settled structure with those electrons localised in the gap. A DX centre isn't ruled out.", "With so narrow a gap in r²SCAN the bands are far from parabolic, so the band mass is rough, and so is a shallow level's depth.", "Only the nearest neighbours are listed, so longer bonds may be left out.", "Every value leaves out spin–orbit coupling.", "The host was relaxed with its symmetry kept. On a coarser k-mesh that both codes took, VASP's gap with the supercell's PAW files differs from our DFT code's in HSE06 by −0.010 eV (−1.4%), and in DD-RSH-CAM by +0.002 eV (+0.3%).", "DD-RSH-CAM's share of exact exchange comes from the electronic permittivity in HSE06, since r²SCAN nearly closes the gap, and wasn't made self-consistent. Fitted to the screening in the random-phase approximation on r²SCAN's bands, its inverse range is 1.35 Å⁻¹.", "The search can still miss a lower structure. In 91 settled defects of a random sample, twelve further random starting structures at each charge that they held lowered the least energy at some Fermi level by over 0.1 eV in 11, in r²SCAN's first supercell. The median of those falls was 0.4 eV (17% of the gap), and the largest 1.9 eV. Counting unstable charges too, 27 of 424 states fell by over 0.1 eV. This record's values include no such further random structures.", "To scale any error here, 0.1 eV is 15% of this crystal's gap in HSE06. The tests and other runs of ours that the methods' notes cite mostly used earlier builds of the programs."], "on r²SCAN": ["Its formation energy is below zero at every Fermi level, so either the crystal takes up this defect in bulk, or a competing phase that would limit it isn't listed.", "Aligned by the mean electrostatic potential, HSE06's valence-band top lies 0.49 eV below r²SCAN's, and its conduction-band bottom 0.11 eV above r²SCAN's, whose gap is 0.08 eV with the supercell's settings. Unless it is said below, a deep level stays put while those edges move, so its depth changes by that edge's shift.", "With r²SCAN, VASP also relaxed the states that are stable or nearly so in a larger supercell, of 140 atoms whose images lie 13.6 Å apart, and corrected them likewise. That changed their energies by −0.10 eV at +1. In that cell they and the perfect crystal were last relaxed with four k-points in place of one, which by itself changed their energies by up to 0.01 eV. The results include those changes, while the structures are the first cell's. Any other charge takes the change of the nearest one that was repeated. Counting from the valence-band top, the first cell alone gave (+1/0) shallow, under 0.01 eV from the conduction-band bottom by a hydrogen-like model. A still larger cell might move the formation energy by up to as much again, either way.", "The level (+1/0) is shallow: no deeper state of its electron was found by a search that began in PBEsol, and a hydrogen-like model with a calculated band mass of 0.062 free-electron masses binds it by under 0.01 eV.", "By these energies the crystal can't form from N₂ at 1000 K and 1 bar (−1.03 eV for N), so the growth that needs the least of that gas is taken, whether or not it is the best.", "The chemical potentials rest on energies at 0 K in r²SCAN, by our DFT code, of the elements, the host and any competing phases, each relaxed within its symmetry and searched for lower magnetic states in small cells. Those phases were picked from lists of known and predicted crystals by earlier calculations and learned potentials' estimates, so one may have been missed. Unmeasured cells that seem to be only the host with a little of the guest weren't counted."], "on HSE06": ["Our DFT code then relaxed the perfect cell and two of the defect's structures in HSE06, on the same lattice. The perfect cell's atoms hardly moved. The valence-band top and the gap of 0.68 eV are HSE06's by our DFT code for the crystal's own cell, whose atoms were relaxed likewise, but on a k-mesh and with its symmetry kept. That hardly changed the gap.", "At each structure's end our DFT code searched for a lower electronic state, with the net spin free. The atoms were held in that search, so it can miss a state that is lower only once they have moved. For the states that count it found none more than 0.03 eV lower.", "With r²SCAN, VASP also relaxed the states that are stable or nearly so in a larger supercell, of 140 atoms whose images lie 13.6 Å apart, and corrected them likewise. That changed their energies by −0.10 eV at +1. In that cell they and the perfect crystal were last relaxed with four k-points in place of one, which by itself changed their energies by up to 0.01 eV. HSE06 wasn't run in that cell, and its energies at those charges are given the same changes. Any other charge takes the change of the nearest one that was repeated.", "As the Fermi level rises through the gap, the defect's charge goes from +1 to 0. (+1/0) is shallow: no deeper state of its electron was found, and a hydrogen-like model with a calculated band mass of 0.062 free-electron masses binds it by under 0.01 eV. No negative state was found to be stable in the gap.", "Counting from the valence-band top, the study from r²SCAN's energies, in the same gap, has (+1/0) shallow, under 0.01 eV from the conduction-band bottom by a hydrogen-like model.", "In HSE06 some of the charge is in a band at a charge of 0, so that state is left out.", "The defect's own relaxation in HSE06 gained 0.00 eV at +1.", "These further numbers aren't settled. A state at a charge of 0 isn't counted, since some of the charge is in a band. If it is counted, then by HSE06's own states, at +1 and 0, (+1/0) lies 0.99 eV inside the conduction band. The energy of so spread an electron depends on the cell. At its one k-point, the perfect crystal's lowest empty level lies 1.30 eV above the conduction-band bottom, and the electron gains up to 0.12 eV by exchange with itself.", "A shallow level's depth isn't the hybrid's own, since the model takes the mass and permittivity that the study in r²SCAN used."], "on DD-RSH-CAM": ["Our DFT code then relaxed the perfect cell and two of the defect's structures in DD-RSH-CAM, on the same lattice. The perfect cell's atoms hardly moved. The valence-band top and the gap of 0.68 eV are DD-RSH-CAM's by our DFT code for the crystal's own cell, whose atoms were relaxed likewise, but on a k-mesh and with its symmetry kept. That hardly changed the gap. DD-RSH-CAM's share of exact exchange falls from 100% at short range to 14% at long range, which is the inverse of the crystal's electronic permittivity, and is half way between at 0.4 Å.", "At each structure's end our DFT code searched for a lower electronic state, with the net spin free. The atoms were held in that search, so it can miss a state that is lower only once they have moved. For the states that count it found none more than 0.03 eV lower.", "With r²SCAN, VASP also relaxed the states that are stable or nearly so in a larger supercell, of 140 atoms whose images lie 13.6 Å apart, and corrected them likewise. That changed their energies by −0.10 eV at +1. In that cell they and the perfect crystal were last relaxed with four k-points in place of one, which by itself changed their energies by up to 0.01 eV. DD-RSH-CAM wasn't run in that cell, and its energies at those charges are given the same changes. Any other charge takes the change of the nearest one that was repeated.", "As the Fermi level rises through the gap, the defect's charge goes from +1 to 0. (+1/0) is shallow: no deeper state of its electron was found, and a hydrogen-like model with a calculated band mass of 0.062 free-electron masses binds it by under 0.01 eV. No negative state was found to be stable in the gap.", "Counting from the valence-band top, the study from r²SCAN's energies, in HSE06's gap of 0.7 eV, has (+1/0) shallow, under 0.01 eV from the conduction-band bottom by a hydrogen-like model.", "In DD-RSH-CAM some of the charge is in a band at a charge of 0, so that state is left out.", "The defect's own relaxation in DD-RSH-CAM gained 0.00 eV at +1.", "These further numbers aren't settled. A state at a charge of 0 isn't counted, since some of the charge is in a band. If it is counted, then by DD-RSH-CAM's own states, at +1 and 0, (+1/0) lies 1.03 eV inside the conduction band. The energy of so spread an electron depends on the cell. At its one k-point, the perfect crystal's lowest empty level lies 1.47 eV above the conduction-band bottom, and the electron gains up to 0.24 eV by exchange with itself.", "A shallow level's depth isn't the hybrid's own, since the model takes the mass and permittivity that the study in r²SCAN used."]}, "run_times": ["HSE06 single point, with a search for lower states, in our DFT code (72 atoms): 283 s on 8 vCPUs (AMD EPYC).", "HSE06 relaxation, with a search for lower states, in our DFT code, 3 runs (72 atoms): 118 to 1,003 s each on 8 vCPUs (AMD EPYC, Intel Xeon).", "HSE06 band edges of the host in our DFT code (4 atoms): 7 s on 16 vCPUs (AMD EPYC).", "HSE06 relaxation of the host's own cell in our DFT code (4 atoms): 11 s on 8 vCPUs (AMD EPYC).", "DD-RSH-CAM single point, with a search for lower states, in our DFT code (72 atoms): 389 s on 8 vCPUs (AMD EPYC).", "DD-RSH-CAM relaxation, with a search for lower states, in our DFT code, 3 runs (72 atoms): 257 to 738 s each on 8 vCPUs (AMD EPYC).", "DD-RSH-CAM band edges of the host in our DFT code, 2 runs (4 atoms): 10 to 19 s each on 16 vCPUs (AMD EPYC, Intel Xeon).", "DD-RSH-CAM relaxation of the host's own cell in our DFT code (4 atoms): 12 s on 8 vCPUs (AMD EPYC).", "HSE06 single point of a reference in our DFT code, 2 runs (1 to 2 atoms): 21 to 24 s each on 8 vCPUs (AMD EPYC).", "r²SCAN single point, with a search for lower states, in our DFT code, 2 runs (72 atoms): 39 to 114 s each on 8 vCPUs (AMD EPYC, Intel Xeon).", "r²SCAN single point of a reference in our DFT code, 2 runs (1 to 2 atoms): 3 to 5 s each on 8 vCPUs (AMD EPYC)."]}